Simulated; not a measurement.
{"series": "Exchange of I in MI4 with NH3, in the gas", "what_changes": "the central atom, M", "about": "These values are gathered from the members' own records, and the series may have further members that aren't given here. A pair of members is compared in the methods that have both. The methods disagree on it if two put it in opposite orders, each by more than any stated margin, and it's otherwise too close to tell if one is within that margin. Signs are counted likewise. A percentage is null where the mean size is within the margin. Agreement between methods doesn't show that they're right.", "quantities": [{"quantity": "the reaction's enthalpy at 298 K, in kJ/mol", "methods_and_checks": ["Single points, in Gaussian bases, on PBE0-D3(BJ) structures, with shared vibrational and spin–orbit terms. CCSD(T) is in a triple-zeta basis, with MP2's correction to quadruple zeta. A member may never have been made. The check that follows covers only the members that are marked as within it. On 30 measured exchange enthalpies (nearly all the mean, per ligand, of replacing all of a centre's halides, methyls or hydrides with HF or water), ωB97M-V is off by a mean of 5 kJ/mol (11%), and passes the marks that were set beforehand."], "members": [{"member": "TiI4", "ωB97M-V": 43.1, "PBE0-D3(BJ)": 59.3, "r²SCAN-D4": 59.3, "ωB97M(2)": 76.0, "CCSD(T)": 58.4}, {"member": "ZrI4", "ωB97M-V": 58.2, "PBE0-D3(BJ)": 70.9, "r²SCAN-D4": 68.4, "ωB97M(2)": 73.3, "CCSD(T)": 70.7}, {"member": "HfI4", "ωB97M-V": 52.9, "PBE0-D3(BJ)": 63.6, "r²SCAN-D4": 58.3, "ωB97M(2)": 66.2, "CCSD(T)": 62.8}, {"member": "VI4", "note": "The DFT code warned of VI4 in CCSD(T) (reference not lowest), so that method's value is less sure.", "ωB97M-V": 25.0, "PBE0-D3(BJ)": 40.3, "r²SCAN-D4": 41.2, "ωB97M(2)": 61.2, "CCSD(T)": 33.9}, {"member": "MoI4", "ωB97M-V": 48.5, "PBE0-D3(BJ)": 63.9, "r²SCAN-D4": 64.6, "ωB97M(2)": 69.4, "CCSD(T)": 61.5}, {"member": "SiI4", "note": "It's within the check.", "ωB97M-V": 6.4, "PBE0-D3(BJ)": 17.1, "r²SCAN-D4": 9.7, "ωB97M(2)": 11.2, "CCSD(T)": 8.9}, {"member": "GeI4", "ωB97M-V": 59.4, "PBE0-D3(BJ)": 67.5, "r²SCAN-D4": 60.7, "ωB97M(2)": 62.0, "CCSD(T)": 59.9}, {"member": "SnI4", "ωB97M-V": 98.8, "PBE0-D3(BJ)": 106.6, "r²SCAN-D4": 99.5, "ωB97M(2)": 101.6, "CCSD(T)": 98.3}], "agreement": {"margin": 4.0, "all methods": {"on_each_member's_sign": {"agree": 8, "disagree": 0}, "on_each_pair's_order": {"agree": 18, "disagree": 6, "too_close_to_tell": 4}}, "PBE0-D3(BJ) against ωB97M-V": {"on_each_member's_sign": {"agree": 8, "disagree": 0}, "on_each_pair's_order": {"agree": 24, "disagree": 0, "too_close_to_tell": 4}, "mean_difference": 12.1, "mean_absolute_difference_as_percent_of_the_mean_size": 24.7, "mean_absolute_difference_in_changes_between_members_as_percent_of_their_mean_size": 12.8}, "r²SCAN-D4 against ωB97M-V": {"on_each_member's_sign": {"agree": 8, "disagree": 0}, "on_each_pair's_order": {"agree": 21, "disagree": 1, "too_close_to_tell": 6}, "mean_difference": 8.68, "mean_absolute_difference_as_percent_of_the_mean_size": 17.7, "mean_absolute_difference_in_changes_between_members_as_percent_of_their_mean_size": 26.0}, "ωB97M(2) against ωB97M-V": {"on_each_member's_sign": {"agree": 8, "disagree": 0}, "on_each_pair's_order": {"agree": 18, "disagree": 5, "too_close_to_tell": 5}, "mean_difference": 16.1, "mean_absolute_difference_as_percent_of_the_mean_size": 32.8, "mean_absolute_difference_in_changes_between_members_as_percent_of_their_mean_size": 50.2}, "CCSD(T) against ωB97M-V": {"on_each_member's_sign": {"agree": 8, "disagree": 0}, "on_each_pair's_order": {"agree": 22, "disagree": 0, "too_close_to_tell": 6}, "mean_difference": 7.76, "mean_absolute_difference_as_percent_of_the_mean_size": 16.1, "mean_absolute_difference_in_changes_between_members_as_percent_of_their_mean_size": 23.5}}}, {"quantity": "the saddle point's enthalpy over the separate reactants at 298 K, in kJ/mol", "methods_and_checks": ["Single points, in Gaussian bases, on PBE0-D3(BJ) structures, with shared vibrational and spin–orbit terms. CCSD(T) is in a triple-zeta basis, with MP2's correction to quadruple zeta. A member may never have been made. The check that follows covers only the members that are marked as within it. A check on 9 measured activation energies (of β-hydride elimination from alkyls of B, Al and Ga, and of the decay of SiH4, Si2H6 and GeH4) missed its marks, as only 5 gave a saddle in PBE0. With ωB97M-V added for such saddles, 9 of the same cases give one, and ωB97M-V is off by a mean of 10 kJ/mol (6.3%), and most on Si2H6, whose saddle lies under its products. Its changes between like molecules are 83% off, and too few are clear for a verdict. Any complex of the two reactants isn't calculated here. Where a Lewis acid meets a base such as NH3 or H2O, the barrier from their complex can be higher by 100 kJ/mol or more."], "members": [{"member": "TiI4", "ωB97M-V": 65.1, "PBE0-D3(BJ)": 53.9, "r²SCAN-D4": 49.8, "ωB97M(2)": 84.5, "CCSD(T)": 67.6}, {"member": "ZrI4", "ωB97M-V": 73.3, "PBE0-D3(BJ)": 64.5, "r²SCAN-D4": 62.0, "ωB97M(2)": 83.9, "CCSD(T)": 79.0}, {"member": "HfI4", "ωB97M-V": 69.9, "PBE0-D3(BJ)": 58.8, "r²SCAN-D4": 53.7, "ωB97M(2)": 78.3, "CCSD(T)": 74.7}, {"member": "MoI4", "ωB97M-V": 74.8, "PBE0-D3(BJ)": 62.1, "r²SCAN-D4": 58.7, "ωB97M(2)": 86.1, "CCSD(T)": 77.4}, {"member": "SnI4", "note": "PBE0-D3(BJ) gave no saddle here that could be followed down to both sides, so for this barrier the structures and vibrations of the saddle and the reactants are ωB97M-V's. In enthalpy the saddle lies below the separate products, so parting those takes more than this barrier.", "ωB97M-V": 85.1, "PBE0-D3(BJ)": 75.6, "r²SCAN-D4": 70.2, "ωB97M(2)": 85.8, "CCSD(T)": 82.1}], "agreement": {"margin": 4.0, "all methods": {"on_each_member's_sign": {"agree": 5, "disagree": 0}, "on_each_pair's_order": {"agree": 1, "disagree": 1, "too_close_to_tell": 8}}, "PBE0-D3(BJ) against ωB97M-V": {"on_each_member's_sign": {"agree": 5, "disagree": 0}, "on_each_pair's_order": {"agree": 7, "disagree": 0, "too_close_to_tell": 3}, "mean_difference": -10.7, "mean_absolute_difference_as_percent_of_the_mean_size": 14.5, "mean_absolute_difference_in_changes_between_members_as_percent_of_their_mean_size": 21.2}, "r²SCAN-D4 against ωB97M-V": {"on_each_member's_sign": {"agree": 5, "disagree": 0}, "on_each_pair's_order": {"agree": 7, "disagree": 0, "too_close_to_tell": 3}, "mean_difference": -14.8, "mean_absolute_difference_as_percent_of_the_mean_size": 20.0, "mean_absolute_difference_in_changes_between_members_as_percent_of_their_mean_size": 24.5}, "ωB97M(2) against ωB97M-V": {"on_each_member's_sign": {"agree": 5, "disagree": 0}, "on_each_pair's_order": {"agree": 2, "disagree": 1, "too_close_to_tell": 7}, "mean_difference": 10.1, "mean_absolute_difference_as_percent_of_the_mean_size": 13.7, "mean_absolute_difference_in_changes_between_members_as_percent_of_their_mean_size": 89.8}, "CCSD(T) against ωB97M-V": {"on_each_member's_sign": {"agree": 5, "disagree": 0}, "on_each_pair's_order": {"agree": 6, "disagree": 0, "too_close_to_tell": 4}, "mean_difference": 2.52, "mean_absolute_difference_as_percent_of_the_mean_size": 5.1, "mean_absolute_difference_in_changes_between_members_as_percent_of_their_mean_size": 43.9}}}]}